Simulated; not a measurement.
{"formula": "Sr2HfO4", "space_group": "I4/mmm", "property": "point defect", "of": {"defect": "interstitial Sr"}, "method": {"name": "HSE06 supercell at one k-point, with the atoms held where r²SCAN left them after a search in PBEsol, and corrected for its size", "program": "VASP 6.6.1, with our DFT code for the band gap and the permittivities, and pydefect 0.10.1 for the correction"}, "notes": ["Charges from +2 to 0 were calculated, in a supercell of 63 atoms whose images lie 10.8 Å apart. There, at one mean-value k-point, away from Γ, VASP relaxed six defect structures with PBEsol, and then, with r²SCAN, the best at each charge that the defect held. A relaxation stops, often at its first step in the second functional, once it is predicted to gain under 4 meV more in the first or 8 meV in the second, and that gain is counted. One that runs out of steps may have up to 50 meV left. The size correction (after Kumagai and Oba) uses a static permittivity of 16 to 92 by axis.", "VASP then ran HSE06 on four of the defect's structures and on the perfect cell, with the atoms held. Those are the states that were stable in r²SCAN or might become so, and the hybrid hasn't tested any other charge. The valence-band top is the perfect cell's highest level, moved by r²SCAN's step from its k-point to the true top, and the gap of 5.3 eV is HSE06's by our DFT code. These values leave out spin–orbit coupling, which hardly changes the ground state's gap.", "Only its likeliest places were calculated, so a lower one may have been missed. Only the nearest neighbours are listed, so longer bonds may be left out.", "The remaining notes are on the crystal's structure and ground state.", "The gap in r²SCAN is typically 20 to 30% too narrow, by our tests."], "caution": "Some of these results are doubtful; see the notes after them.", "structure": {"cell": {"a": 4.09, "c": 12.745}, "sites": [["Sr", "4e", 0, 0, 0.3526], ["Hf", "2a", 0, 0, 0], ["O", "4c", 0, 0.5, 0], ["O", "4e", 0, 0, 0.1643]], "relaxed_in": "r²SCAN", "starting_structure": "a calculated one from the Materials Project"}, "values": {"host_band_gap_eV": 5.27, "stable_charges": null, "transition_levels": [{"charges": "+2/0", "above_valence_band_eV": null, "below_conduction_band_eV": null}]}, "ground_state": {"method": "r²SCAN", "program": "our DFT code", "energy_above_hull_meV_per_atom": 25, "magnetic_order": "none"}, "notes_on_the_results": {"notes": ["The perfect crystal gains by a distortion that a defect or a carrier set off in another calculation, so it is probably unstable at 0 K, and these numbers are for the undistorted form.", "A carrier is widely spread in the hybrid. In so small a cell its exchange with itself and the size correction then make its level too deep, so that isn't settled.", "As the Fermi level rises through the gap, the defect's charge seems to go from +2 to 0. (+2/0) isn't settled, and came out 5.12 eV above the valence-band top and 0.15 eV below the conduction-band bottom. It takes more than one electron at once, but there the charge +1 lies 0.01 eV higher, so near that a negative U isn't shown. No negative state was found to be stable in the gap.", "Counting from the valence-band top, the study from r²SCAN's energies, in the same gap, has (+2/+1) at 5.17 eV; (+1/0) not settled. That study's energy at a charge of +1 isn't plain r²SCAN's, whose self-interaction tends to spread a carrier. The trapped electron's energy is taken from its orbital, as calculated in the same structure without that carrier. Not all of that study's levels are settled.", "At a charge of +2, it has 6 O at 2.48 to 2.64 Å and 4 Sr at 2.89 Å. At a charge of 0, it has 6 O at 2.53 to 2.65 Å and 4 Sr at 2.88 Å.", "At a charge of 0 a carrier has a wide orbital, which in so small a cell gains up to 0.14 eV too much by exchange with itself, so it may be bound that much less.", "No run was made at a negative charge, since the search stops where PBEsol shows no level of the defect's own for more electrons, so such a state isn't ruled out.", "HSE06 often makes so wide a gap too narrow, by a few tenths of an eV or, in the widest, by over 2 eV, so levels may lie further from one edge or both than is given, and one just inside the true gap may be missed.", "The remaining notes are on the crystal's structure and ground state.", "Another structure of this formula, one from the Materials Project in space group P4_2/ncm, lies 13 meV per atom below the crystal."], "on_the_method": {"known_error": "This sort of defect wasn't checked systematically, but donors' levels deeper than 0.1 eV were 0.3 eV from measured ones on average, and anion vacancies' 0.5 eV."}}, "run_times": {"this_property": ["Our DFT code, r²SCAN single point (7 atoms, 100 k-points): 8 s on 4 vCPUs (AMD EPYC).", "Our DFT code, HSE06 single point with band energies (7 atoms, 75 k-points, bands at 3 k-points): 24 s on 16 vCPUs (AMD EPYC).", "Our DFT code, r²SCAN single point with band energies (7 atoms, 243 k-points, bands at 4 k-points): 8 s on 4 vCPUs (AMD EPYC).", "Our DFT code, r²SCAN DFPT Γ-point phonons, permittivity and Born charges with their ground state (7 atoms, 100 k-points, further k-points of its own for the field's response): 38 s on 4 vCPUs (AMD EPYC).", "pydefect, finite-size charge corrections, 12 runs: 2 to 3 s each on 4 vCPUs (AMD EPYC), summing to 27 s.", "Its runs, timed or not, include those on the perfect crystal, and the semilocal search for the defect's structures."]}}